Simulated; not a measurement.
{"material": "amorphous SiO₂/largely crystalline HfO₂ with an oxide layer of 75% Al and 25% Eu", "family": "dipole layers between amorphous silica and largely crystalline hafnia", "design": {"dopant": "Eu", "codopant": "Al", "share": 75}, "added_cations_1e14_per_cm2": {"Al": 5.44, "Eu": 1.81}, "method": "Learned potentials made this structure. NEP89 quenched the two films, and PET-MAD relaxed them, and then, with every mass set to 25 u, melted the middle of the stack at 5000 K, held it at 3200 K for 4.5 ps, cooled it to 1400 K in 9 ps and then to 100 K, and relaxed it. r²SCAN in VASP at 420 eV (PAW, Γ point, dipole correction) then relaxed it for up to 12 steps, towards 0.12 eV/Å. Atoms tagged 0 stayed where the potentials put them, and those tagged 2 moved as one body. A threshold shift is the vacuum step of a blank, which is the same stack with a layer of HfO₂, less this stack's. The learned potential is poor for open 4f shells, so it melted Y in place of Eu, and only the DFT relaxation tells the two apart. There Eu is trivalent, with its 4f electrons held in the core, so their levels are left out of the gap. Our DFT code has no PAW file of Eu, Gd or Yb with 4f in the core, so VASP calculated these cells. The undoped ones are our DFT code's.", "check_against_measurements": "This method missed its check: for six elements, differences between mean shifts were 0.32 V off, where 0.25 was allowed and predicting no change gives 0.44. That supports a large change's direction, and not its size. The other quantities are unchecked. Measured with Al alone, in other stacks: +40 mV for each 10¹⁴/cm² (Suarez-Segovia et al., IEEE Electron Device Letters), and +0.12 V for 0.56 nm of its oxide (Zheng et al., IEEE Transactions on Electron Devices, 2022). No measured shift was compared for Eu.", "limits": "There is no silicon channel, gate metal or fixed charge, and the layer was put at the interface by hand. The potentials have no explicit long-range electrostatics. PET-MAD's energies favour large dipoles more than r²SCAN's do, so it probably exaggerates differences between layers. The slab's free faces can set its gap. The melt's height is fixed by an assumed volume for each oxide, which the added thickness mostly repeats.", "note": "This is one small glass. Its step scatters from glass to glass by 0.6 to 1.2 V, depending on the layer, so only the mean of many is a prediction. A state's shares are of its weight inside VASP's PAW spheres, and another division would give other shares.", "zero_of_the_shifts": "The blank only adds HfO₂ to HfO₂, which should shift nothing, yet its vacuum step lies 0.26 ± 0.05 V from that of the stack with no layer, for an unknown cause. So the zero of these shifts is unsure by about that much, and those from the blank were mostly more negative than the measured ones.", "threshold_shift_of_all_cells_V": {"mean": 0.061, "standard_error": 0.088, "cells": 125, "mean_from_the_stack_with_no_layer": 0.329}, "left_out_of_the_mean_because": "the gap was under 0.2 eV", "r2SCAN": {"vacuum_step_hafnia_less_silica_eV": -4.022, "slab_gap_eV": 0.024, "highest_filled_state_shares": {"O": 0.99, "Si": 0.01, "Hf": 0.0, "Al": 0.0, "Eu": 0.0}, "lowest_empty_state_shares": {"O": 0.13, "Si": 0.0, "Hf": 0.87, "Al": 0.0, "Eu": 0.0}, "threshold_shift_V": 3.138, "largest_force_left_eV_per_angstrom": 0.479, "dopants": {"Al": {"effective_coordination_number": 4.33, "oxygen_bond_angstrom": 1.803, "share_of_its_oxygens_on_Si": 0.43, "share_of_its_oxygens_on_Hf": 0.61}, "Eu": {"effective_coordination_number": 6.32, "oxygen_bond_angstrom": 2.369, "share_of_its_oxygens_on_Si": 0.42, "share_of_its_oxygens_on_Hf": 0.5}}, "Si_O_Si_bridges": 41, "oxygens_on_one_Si": 14, "O_O_bonds": 0}, "structure_from_the_learned_potentials": {"cell_angstrom": [10.5, 10.5, 29.0], "elements": "O Si O O O O Si O O O Si O O Si O O Si Si Si O O Si O O O Si Si O Si O O O Si O O Si Si O O Si O Si O Si O O O O Si Si O O Si O O Si O O Si O O O O O O O Si O O O Si O O O Hf O O O O O Hf O O Hf O O Hf O O O Hf O O O Hf O O O Hf O Hf O O O O O O O O O O O Hf O O Hf Hf Hf O O Hf O O Hf Hf Hf Hf Hf Hf Hf O O O Hf Hf Hf O O O O O O Hf O Al O Al O Al O O Al O O Eu O O Al Al O O O Eu O", "tags": "01001000101100110111010010110011010010011000100000010010000101110110111111221222111211221221211221211122211212222211212222212122211111112111121211111111111111111111", "positions_angstrom": [[7.891, 5.193, 6.58], [9.214, 0.06, 10.179], [6.822, 0.282, 8.31], [1.609, 0.13, 8.26], [1.988, 1.664, 10.506], [0.536, 1.276, 6.139], [8.693, 3.921, 7.244], [8.406, 7.182, 8.281], [4.611, 8.688, 12.326], [0.491, 7.145, 8.174], [8.813, 4.746, 10.332], [8.006, 1.276, 9.995], [2.058, 3.404, 5.63], [9.74, 7.282, 9.22], [9.647, 6.167, 10.397], [6.759, 8.863, 10.442], [4.563, 2.6, 8.519], [4.797, 7.188, 12.878], [8.455, 3.476, 12.918], [7.221, 4.817, 10.627], [5.439, 8.671, 8.013], [4.597, 1.128, 16.046], [3.94, 5.146, 5.491], [1.858, 6.798, 5.901], [2.536, 3.818, 11.986], [4.308, 0.776, 6.19], [6.435, 5.041, 12.002], [10.305, 5.125, 16.179], [6.03, 9.64, 9.164], [7.02, 7.79, 6.107], [6.632, 10.334, 12.642], [4.094, 1.688, 12.348], [7.302, 1.797, 8.576], [9.572, 8.962, 9.719], [4.41, 7.724, 5.746], [0.564, 7.515, 6.577], [8.222, 10.106, 13.013], [9.622, 7.086, 5.949], [4.414, 2.258, 5.441], [3.192, 2.464, 11.252], [4.975, 8.096, 17.262], [1.221, 1.483, 9.063], [6.127, 2.892, 8.616], [3.434, 6.524, 6.227], [7.701, 5.001, 13.182], [3.928, 3.719, 7.564], [5.436, 10.142, 5.833], [4.317, 1.161, 7.782], [8.194, 6.815, 6.701], [3.628, 3.622, 5.975], [8.135, 2.38, 7.292], [1.297, 5.208, 13.916], [0.884, 2.815, 6.559], [3.536, 6.479, 7.837], [10.258, 1.099, 9.54], [1.424, 10.497, 6.638], [8.848, 4.271, 8.805], [2.868, 0.084, 5.902], [5.616, 8.594, 6.396], [9.347, 3.782, 11.569], [0.703, 9.109, 6.32], [5.842, 6.519, 11.857], [7.327, 2.372, 12.86], [4.993, 10.381, 10.267], [10.112, 3.799, 6.471], [4.091, 2.919, 10.009], [2.75, 4.828, 13.21], [1.507, 2.741, 8.076], [5.363, 4.017, 12.55], [9.21, 10.467, 11.808], [5.701, 9.592, 11.519], [3.434, 6.299, 12.977], [2.94, 6.235, 19.965], [8.426, 9.716, 18.384], [10.045, 0.666, 22.029], [8.298, 10.05, 21.742], [9.979, 1.108, 19.817], [6.546, 9.728, 23.554], [8.296, 7.326, 21.55], [8.293, 2.076, 21.543], [9.942, 5.222, 18.241], [3.01, 0.761, 19.816], [5.424, 1.676, 14.818], [4.795, 8.58, 23.131], [10.076, 6.33, 19.937], [8.536, 1.814, 17.25], [1.294, 8.582, 23.135], [1.294, 4.803, 21.745], [8.84, 0.33, 14.39], [4.794, 10.051, 21.74], [8.294, 3.327, 23.129], [5.44, 0.613, 17.425], [8.296, 4.801, 21.743], [9.998, 7.539, 15.386], [8.457, 7.88, 19.566], [3.046, 2.035, 23.499], [3.05, 7.286, 23.507], [6.548, 0.869, 19.887], [6.545, 5.915, 22.034], [3.277, 3.184, 19.4], [8.142, 1.981, 19.224], [0.867, 3.866, 18.828], [4.793, 4.803, 21.744], [6.542, 7.287, 23.502], [6.544, 2.035, 23.497], [4.656, 5.602, 18.145], [1.104, 2.701, 15.383], [4.791, 7.327, 21.547], [6.516, 6.049, 19.917], [4.793, 2.076, 21.543], [10.041, 2.034, 23.502], [1.294, 10.052, 21.742], [3.044, 0.666, 22.028], [1.292, 7.329, 21.553], [3.72, 2.296, 16.773], [6.742, 4.973, 18.223], [8.296, 8.579, 23.133], [2.696, 4.838, 18.565], [3.044, 9.728, 23.555], [1.291, 2.079, 21.545], [4.793, 3.327, 23.129], [10.046, 9.726, 23.558], [10.042, 7.284, 23.511], [1.373, 7.791, 19.494], [10.044, 5.917, 22.037], [1.396, 1.964, 19.384], [1.293, 3.33, 23.131], [6.547, 0.664, 22.027], [3.044, 5.918, 22.036], [6.617, 9.434, 17.524], [10.211, 8.898, 19.716], [1.154, 6.476, 17.914], [6.155, 3.117, 18.713], [9.894, 1.471, 15.901], [4.828, 7.3, 19.39], [4.779, 1.769, 19.311], [6.544, 4.476, 23.557], [0.698, 1.229, 17.669], [10.031, 10.061, 16.358], [1.282, 9.139, 17.884], [6.562, 5.368, 16.259], [10.044, 4.475, 23.559], [3.058, 8.943, 16.999], [3.043, 4.476, 23.559], [9.135, 9.092, 15.205], [7.539, 8.664, 15.991], [5.546, 2.316, 13.141], [5.523, 7.113, 14.336], [0.888, 6.669, 16.006], [3.601, 10.374, 15.777], [9.393, 3.224, 14.241], [10.264, 10.104, 18.193], [3.588, 4.108, 14.443], [3.278, 8.558, 19.111], [4.43, 5.98, 15.858], [2.523, 7.427, 15.844], [8.511, 3.971, 18.875], [0.263, 4.144, 14.786], [2.732, 3.27, 15.738], [2.597, 4.782, 16.606], [6.462, 8.528, 19.348], [8.41, 8.567, 13.567], [7.716, 6.689, 14.844], [8.34, 6.538, 18.018]]}, "structure_after_r2SCAN": {"cell_angstrom": [10.5, 10.5, 29.0], "elements": "O Si O O O O Si O O O Si O O Si O O Si Si Si O O Si O O O Si Si O Si O O O Si O O Si Si O O Si O Si O Si O O O O Si Si O O Si O O Si O O Si O O O O O O O Si O O O Si O O O Hf O O O O O Hf O O Hf O O Hf O O O Hf O O O Hf O O O Hf O Hf O O O O O O O O O O O Hf O O Hf Hf Hf O O Hf O O Hf Hf Hf Hf Hf Hf Hf O O O Hf Hf Hf O O O O O O Hf O Al O Al O Al O O Al O O Eu O O Al Al O O O Eu O", "tags": "01001000101100110111010010110011010010011000100000010010000101110110111111221222111211221221211221211122211212222211212222212122211111112111121211111111111111111111", "positions_angstrom": [[7.891, 5.193, 6.58], [9.201, 0.066, 10.163], [6.822, 0.282, 8.31], [1.609, 0.13, 8.26], [1.95, 1.686, 10.517], [0.536, 1.276, 6.139], [8.693, 3.921, 7.244], [8.406, 7.182, 8.281], [4.513, 8.746, 12.281], [0.491, 7.145, 8.174], [8.77, 4.774, 10.309], [8.001, 1.287, 9.995], [2.058, 3.404, 5.63], [9.74, 7.282, 9.22], [9.613, 6.182, 10.412], [6.714, 8.894, 10.486], [4.563, 2.6, 8.519], [4.732, 7.25, 12.81], [8.332, 3.532, 12.867], [7.168, 4.835, 10.59], [5.439, 8.671, 8.013], [4.47, 1.219, 15.98], [3.94, 5.146, 5.491], [1.858, 6.798, 5.901], [2.478, 3.909, 11.888], [4.308, 0.776, 6.19], [6.34, 5.087, 11.926], [10.131, 5.242, 16.077], [6.03, 9.64, 9.164], [7.02, 7.79, 6.107], [6.519, 10.408, 12.631], [4.004, 1.768, 12.365], [7.302, 1.797, 8.576], [9.542, 8.967, 9.728], [4.41, 7.724, 5.746], [0.564, 7.515, 6.577], [8.11, 10.172, 12.959], [9.622, 7.086, 5.949], [4.414, 2.258, 5.441], [3.141, 2.519, 11.223], [4.832, 8.231, 17.187], [1.221, 1.483, 9.063], [6.127, 2.892, 8.616], [3.434, 6.524, 6.227], [7.601, 5.063, 13.123], [3.928, 3.719, 7.564], [5.436, 10.142, 5.833], [4.317, 1.161, 7.782], [8.194, 6.815, 6.701], [3.628, 3.622, 5.975], [8.135, 2.38, 7.292], [1.173, 5.254, 13.818], [0.884, 2.815, 6.559], [3.536, 6.479, 7.837], [10.254, 1.096, 9.539], [1.424, 10.497, 6.638], [8.848, 4.271, 8.805], [2.868, 0.084, 5.902], [5.616, 8.594, 6.396], [9.283, 3.814, 11.566], [0.703, 9.109, 6.32], [5.723, 6.552, 11.764], [7.207, 2.431, 12.806], [4.951, 10.419, 10.217], [10.112, 3.799, 6.471], [4.086, 2.92, 10.01], [2.64, 4.883, 13.138], [1.507, 2.741, 8.076], [5.267, 4.119, 12.593], [9.154, 10.487, 11.798], [5.614, 9.656, 11.494], [3.372, 6.358, 13.051], [2.767, 6.35, 19.859], [8.262, 9.846, 18.332], [9.868, 0.798, 21.909], [8.12, 10.181, 21.622], [9.811, 1.217, 19.722], [6.368, 9.859, 23.434], [8.119, 7.458, 21.43], [8.116, 2.208, 21.422], [9.765, 5.328, 18.145], [2.84, 0.884, 19.711], [5.34, 1.806, 14.804], [4.617, 8.712, 23.011], [9.894, 6.439, 19.83], [8.36, 1.876, 17.169], [1.116, 8.714, 23.014], [1.116, 4.935, 21.624], [8.699, 0.426, 14.339], [4.617, 10.182, 21.619], [8.117, 3.459, 23.008], [5.293, 0.701, 17.362], [8.118, 4.933, 21.622], [9.933, 7.663, 15.329], [8.304, 7.988, 19.452], [2.868, 2.166, 23.378], [2.872, 7.418, 23.387], [6.359, 0.975, 19.794], [6.367, 6.047, 21.913], [3.11, 3.303, 19.278], [7.957, 2.07, 19.108], [0.702, 4.002, 18.749], [4.615, 4.934, 21.623], [6.364, 7.419, 23.382], [6.366, 2.167, 23.376], [4.486, 5.708, 18.032], [0.932, 2.776, 15.318], [4.613, 7.459, 21.427], [6.338, 6.139, 19.812], [4.615, 2.208, 21.422], [9.864, 2.165, 23.381], [1.117, 10.183, 21.622], [2.867, 0.798, 21.907], [1.114, 7.461, 21.432], [3.551, 2.357, 16.718], [6.575, 5.043, 18.134], [8.119, 8.711, 23.013], [2.532, 4.958, 18.455], [2.866, 9.86, 23.434], [1.114, 2.21, 21.424], [4.616, 3.459, 23.008], [9.869, 9.858, 23.438], [9.864, 7.416, 23.39], [1.224, 7.909, 19.383], [9.867, 6.049, 21.916], [1.233, 2.106, 19.281], [1.115, 3.461, 23.01], [6.369, 0.796, 21.906], [2.866, 6.049, 21.915], [6.481, 9.536, 17.429], [10.055, 8.993, 19.61], [0.984, 6.58, 17.829], [5.998, 3.199, 18.624], [9.718, 1.564, 15.808], [4.679, 7.406, 19.262], [4.598, 1.873, 19.21], [6.366, 4.607, 23.436], [0.543, 1.364, 17.594], [9.898, 10.175, 16.3], [1.155, 9.271, 17.808], [6.425, 5.379, 16.189], [9.866, 4.606, 23.438], [2.93, 9.064, 16.914], [2.865, 4.607, 23.438], [9.051, 9.2, 15.12], [7.463, 8.779, 15.956], [5.447, 2.409, 13.119], [5.512, 7.199, 14.245], [0.783, 6.754, 15.953], [3.497, 10.455, 15.663], [9.232, 3.299, 14.22], [10.116, 10.233, 18.121], [3.432, 4.128, 14.388], [3.13, 8.654, 19.018], [4.292, 6.024, 15.67], [2.404, 7.524, 15.814], [8.353, 4.057, 18.751], [0.114, 4.231, 14.71], [2.554, 3.324, 15.682], [2.374, 4.86, 16.51], [6.321, 8.606, 19.239], [8.301, 8.643, 13.537], [7.708, 6.722, 14.828], [8.175, 6.633, 17.906]]}, "run_times": ["melt and quench of 2 cells with the learned potential PET-MAD, 64 runs (164 atoms): 3,118 to 6,490 s each on 4 vCPUs (AMD EPYC).", "r²SCAN relaxation in VASP, 128 runs (164 atoms): 824 to 10,440 s each on 16 vCPUs (AMD EPYC, Intel Xeon).", "HSE06 single point in VASP, 4 runs (164 atoms): 1,146 to 2,116 s each on 16 vCPUs (AMD EPYC)."]}